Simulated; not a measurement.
{"formula": "CuHPO3·2H2O", "space_group": "P2_12_12_1", "property": "magnetic ordering temperature, exchange couplings and magnons", "method": {"name": "r²SCAN fit to collinear orders' energies, with a classical Monte Carlo", "program": "The DFT code and UppASD 6.0.2", "known_error": "Our tests had too few crystals with such spins to give its error."}, "notes": ["The couplings are from the energies of collinear orders, with the relaxed crystal held. 15 runs were made, in cells of up to 96 atoms. The k-meshes have 12 to 24 points.", "The magnons are from linear spin-wave theory without anisotropy.", "This fit gave KCuF₃ five times its measured temperature, so with spins on Cu its temperatures may be far too high.", "The Curie–Weiss temperature is much rougher than an ordering temperature, and can have the wrong sign where couplings compete.", "A coupling's neighbours are the number of such pairs that an atom of its first site has, on average.", "With the same couplings, quantum spins S would have mean-field and Curie–Weiss temperatures (S + 1)/S times as large as these classical ones.", "The remaining notes are on the crystal's structure and ground state.", "r²SCAN binds monovalent Cu in oxides too weakly against divalent Cu and the metal, by about 0.1 eV for each Cu atom in our test against measurement. So it makes Cu₂O unstable against CuO and Cu, though the real one is stable.", "r²SCAN can choose the wrong magnetic order, or give one to a crystal that really has none."], "caution": "The crystal's structure or ground state is in some doubt; see the notes after the results.", "structure": {"cell": {"a": 6.651, "b": 7.34, "c": 8.958}, "sites": [["Cu", "4a", 0.2306, 0.031, 0.4041], ["H", "4a", 0.0167, 0.4422, 0.3422], ["H", "4a", 0.062, 0.6449, 0.3245], ["H", "4a", 0.139, 0.692, 0.6133], ["H", "4a", 0.1208, 0.3128, 0.5591], ["H", "4a", 0.1862, 0.6321, 0.9635], ["P", "4a", 0.0111, 0.3175, 0.8523], ["O", "4a", 0.0012, 0.9722, 0.5327], ["O", "4a", 0.023, 0.8863, 0.8079], ["O", "4a", 0.0471, 0.056, 0.1862], ["O", "4a", 0.193, 0.2888, 0.4635], ["O", "4a", 0.2165, 0.2233, 0.8578]], "relaxed_in": "r²SCAN", "starting_structure": "a measured one from the Crystallography Open Database"}, "values": {"neel_temperature_K": 23, "mean_field_temperature_K": 38, "curie_weiss_temperature_K": -48, "model_keeps_the_order": true, "magnon_bandwidth_meV": 22, "fastest_magnon_speed_km_per_s": 10, "slowest_magnon_speed_km_per_s": 5.6, "mean_spins_with_what_they_induce_μB": {"Cu": 1.0}, "chief_couplings": [{"pair": "Cu–Cu", "distance_Å": 4.51, "neighbours": 2, "spins": "parallel", "J_meV": -0.61}, {"pair": "Cu–Cu", "distance_Å": 4.93, "neighbours": 2, "spins": "opposed", "J_meV": -0.45}, {"pair": "Cu–Cu", "distance_Å": 5.52, "neighbours": 2, "spins": "opposed", "J_meV": 0.04}, {"pair": "Cu–Cu", "distance_Å": 5.57, "neighbours": 2, "spins": "opposed", "J_meV": -2.62}, {"pair": "Cu–Cu", "distance_Å": 5.83, "neighbours": 2, "spins": "opposed", "J_meV": -2.54}]}, "ground_state": {"method": "r²SCAN", "program": "dft", "energy_above_hull_meV_per_atom": 114, "magnetic_order": "antiferromagnetic"}, "notes_on_the_results": {"notes": ["They are fitted to E = −Σ J e·e over pairs of unit vectors, so a positive J favours parallel spins. There are 7 couplings, out to 7.3 Å, which take in those of longer bonds. Of the couplings, 2 are too small to tell from none, and taken as none. The fit misses the energies by 0.03 meV per spin, where those energies span 11 meV per spin.", "All of one atom's couplings add up to: Cu +9.91 meV. In such a sum each counts as positive where it favours this order. In the model, parallel spins lie 11 meV per spin above this order, with the structure held.", "In the model this order is stable against every small turn, so no spiral, canting or other order lies lower.", "The remaining notes are on the crystal's structure and ground state.", "Without a U, the gap in r²SCAN of a compound with moments on an open d shell can be several times too narrow."]}, "run_times": {"this_property": ["r²SCAN single point, 15 runs (spin-polarised): from 15 s (48 atoms, 24 k-points) to 32 s (96 atoms, 16 k-points) on 16 vCPUs (AMD EPYC), summing to 5.7 min.", "UppASD, classical Heisenberg Monte Carlo temperature scan with the model's ground state and spin waves (4 spins and 20 couplings per cell, supercells of some thousands of spins): 50 s on 16 vCPUs (AMD EPYC).", "Together these used 1.7 vCPU-hours."]}}